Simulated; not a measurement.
{"material": "amorphous Sm₀.₇Si₀.₃O₁.₆₅ on GaN", "family": "amorphous insulators on GaN and silicon carbide", "design": {"channel": "GaN", "host": "Sm", "guest": "Si", "share": 0.3, "nitrogen": 0}, "what": "one cell of amorphous Sm₀.₇Si₀.₃O₁.₆₅", "formula": "Sm26O61Si11", "method": "Quenched from the melt with the learned potential PET-MAD, which also gave the vibrations, and relaxed with its cell in r²SCAN (our DFT code). The gap with vibrations is from one snapshot, so its difference from the gap at rest is noisy. A gap is at Γ. It passes over one filled level for every 20 anions, and up to as many empty ones that are spread over fewer than ten atoms. The optical permittivity is from r²SCAN in VASP.", "check_against_measurements": {"summary": "Barriers for holes were compared with 18 photoemission values from three groups, mostly of simple oxides on GaN. A change of insulator within one group's values was 0.63 eV off, against 1.03 eV for predicting no change, but among the metal oxides alone it was hardly better than predicting no change. Barriers for electrons failed the same check (1.6 eV off, no better than no change), and oxynitrides, the interface's own dipole and the other properties are unchecked.", "properties": {"barrier for holes": {"bar": "missed, with an error in a change of 0.63 eV, where 0.5 was allowed and predicting no change gives 1.03", "least_change_taken_as_resolved": "0.65 eV"}}, "failed": {"barrier for electrons": "an error in a change of 1.63 eV, against a bar of 0.50 and 1.60 for predicting no change"}}, "known_limit": "Against 12 measured cases on GaN and SiC, ten of this method's conduction edges were within about 0.8 eV, as often high as low. MgO's was about 3 eV too low, and that of an oxide of Al and Ti 1.5 eV too high. So a change in the barrier for electrons between insulators was no better than predicting none. Where our DFT code holds a lanthanide's 4f shell in the core, it uses pslibrary's PAW files with an added f projector. That projector was set by agreement with VASP, so a repeat in VASP isn't wholly independent.", "caveats": ["The learned potential treated Sm as Y. DFT has Sm with its 4f shell in the core, so the edges leave out any 4f levels.", "By our own rule, a cell is partly crystallised if its cations' strongest Bragg peak is over half a perfect crystal's. Glassy ones have 0.15 to 0.4 of it, and some lie between.", "The hybrid's gaps of these glasses can miss those of real films by about 2 eV either way. Silica's is 9.9 eV against a measured 8.9 (Afanas'ev and Stesmans, 2000), and MgO's barriers on GaN are 2.3 eV for holes and 0.1 for electrons, against a measured 1.2 and 2.8 (Supardan and colleagues, 2019)."], "quench_ps": 13.8, "partly_crystallised": false, "density_g_cm3": 6.061, "optical_permittivity_zz": 3.49, "gap_ev": {"r2scan": 4.06, "hse06": 5.078, "dielectric_dependent_pbe0": 6.148, "dielectric_dependent_pbe0_with_vibrations": 6.076}, "cations": {"Si": {"anions_around": 4.0, "median_bond_angstrom": 1.632}, "Sm": {"anions_around": 6.731, "median_bond_angstrom": 2.401}}, "largest_force_left_ev_angstrom": 0.059, "structure_from_learned_potential": {"lattice_angstrom": [[11.088, 0.0, 0.0], [0.0, 11.088, 0.0], [0.0, 0.0, 11.088]], "sites_fractional": [["O", 0.9856, 0.2439, 0.0317], ["Si", 0.6914, 0.8885, 0.3146], ["Si", 0.9702, 0.397, 0.3151], ["O", 0.852, 0.448, 0.3894], ["Sm", 0.3803, 0.7355, 0.6932], ["Sm", 0.1792, 0.5281, 0.7762], ["O", 0.1464, 0.7567, 0.3265], ["O", 0.3875, 0.4076, 0.3965], ["Sm", 0.8073, 0.257, 0.504], ["O", 0.8577, 0.6136, 0.5653], ["O", 0.8029, 0.8365, 0.8938], ["O", 0.8396, 0.4123, 0.9487], ["O", 0.3678, 0.6618, 0.2997], ["O", 0.7115, 0.6139, 0.7902], ["Sm", 0.7159, 0.2459, 0.9762], ["Sm", 0.5383, 0.4843, 0.7758], ["O", 0.1241, 0.1654, 0.6763], ["O", 0.5513, 0.723, 0.068], ["O", 0.6536, 0.2839, 0.3916], ["Si", 0.7945, 0.963, 0.971], ["O", 0.1571, 0.6858, 0.9182], ["Sm", 0.9343, 0.1286, 0.1915], ["O", 0.0435, 0.3411, 0.8004], ["O", 0.6475, 0.9933, 0.9656], ["O", 0.3755, 0.5869, 0.8307], ["O", 0.0691, 0.9924, 0.2359], ["O", 0.7391, 0.7821, 0.2273], ["O", 0.4777, 0.3168, 0.6293], ["O", 0.7102, 0.4, 0.6246], ["Sm", 0.673, 0.7137, 0.6037], ["O", 0.3336, 0.8972, 0.3665], ["Sm", 0.5716, 0.1767, 0.2533], ["O", 0.6071, 0.4881, 0.9706], ["Sm", 0.1133, 0.9987, 0.5594], ["O", 0.9168, 0.6722, 0.3525], ["O", 0.9427, 0.425, 0.1722], ["O", 0.4107, 0.0936, 0.1254], ["Sm", 0.4583, 0.9679, 0.5037], ["Si", 0.0822, 0.6223, 0.0282], ["O", 0.6308, 0.2068, 0.7944], ["Sm", 0.5636, 0.6747, 0.2673], ["Sm", 0.2855, 0.9915, 0.8086], ["Si", 0.0825, 0.3052, 0.6622], ["O", 0.5136, 0.5999, 0.6166], ["Sm", 0.6483, 0.0006, 0.7515], ["Sm", 0.7296, 0.6588, 0.9812], ["O", 0.8397, 0.0777, 0.886], ["Sm", 0.4878, 0.9243, 0.0676], ["O", 0.3143, 0.834, 0.1474], ["O", 0.2974, 0.9176, 0.6233], ["Sm", 0.9664, 0.8161, 0.2237], ["Sm", 0.968, 0.8008, 0.7522], ["O", 0.0034, 0.6074, 0.7452], ["O", 0.1927, 0.1294, 0.4402], ["O", 0.6852, 0.0669, 0.5562], ["O", 0.1842, 0.6115, 0.1313], ["Sm", 0.3384, 0.2517, 0.0304], ["Si", 0.4922, 0.2292, 0.7471], ["O", 0.951, 0.2549, 0.3415], ["Sm", 0.2542, 0.0732, 0.2672], ["O", 0.0905, 0.465, 0.361], ["O", 0.5916, 0.4938, 0.2119], ["Sm", 0.5673, 0.4326, 0.4759], ["O", 0.3862, 0.8511, 0.8959], ["Si", 0.8259, 0.5873, 0.4247], ["O", 0.8698, 0.9547, 0.0942], ["Sm", 0.0393, 0.1389, 0.8627], ["Si", 0.285, 0.7843, 0.2852], ["O", 0.0857, 0.9545, 0.7869], ["Si", 0.807, 0.986, 0.532], ["Sm", 0.3445, 0.6766, 0.01], ["Sm", 0.8629, 0.474, 0.7277], ["O", 0.447, 0.0926, 0.7174], ["O", 0.6053, 0.9777, 0.2393], ["O", 0.0264, 0.8237, 0.5676], ["O", 0.4339, 0.1309, 0.3996], ["Si", 0.9603, 0.3885, 0.0309], ["O", 0.6029, 0.8317, 0.4197], ["O", 0.0658, 0.48, 0.9827], ["Sm", 0.2645, 0.4665, 0.2558], ["O", 0.2416, 0.2757, 0.1982], ["O", 0.7491, 0.1773, 0.1478], ["O", 0.81, 0.9458, 0.3855], ["O", 0.427, 0.3089, 0.8507], ["Si", 0.5334, 0.4435, 0.0897], ["O", 0.6798, 0.6023, 0.4207], ["O", 0.1986, 0.3844, 0.6252], ["O", 0.3887, 0.473, 0.081], ["O", 0.2248, 0.6442, 0.6256], ["Sm", 0.3169, 0.2653, 0.5026], ["O", 0.9615, 0.3446, 0.5922], ["O", 0.9545, 0.6853, 0.0614], ["Sm", 0.08, 0.6561, 0.4937], ["O", 0.9178, 0.0768, 0.5478], ["O", 0.5429, 0.2959, 0.0847], ["O", 0.5464, 0.8565, 0.6659], ["O", 0.2209, 0.1302, 0.9312], ["O", 0.7965, 0.8831, 0.6379]]}, "structure_after_r2scan": {"lattice_angstrom": [[11.224, 0.331, 0.037], [0.331, 11.257, 0.033], [0.037, 0.033, 11.271]], "sites_fractional": [["O", 0.9628, 0.2456, 0.047], ["Si", 0.6932, 0.8949, 0.3146], ["Si", 0.9822, 0.3888, 0.3183], ["O", 0.8641, 0.442, 0.3921], ["Sm", 0.3864, 0.7399, 0.6952], ["Sm", 0.2258, 0.4961, 0.7687], ["O", 0.164, 0.7368, 0.3389], ["O", 0.3787, 0.4318, 0.3877], ["Sm", 0.8058, 0.2623, 0.5046], ["O", 0.8685, 0.6032, 0.5626], ["O", 0.8036, 0.8423, 0.879], ["O", 0.8481, 0.4355, 0.9635], ["O", 0.3777, 0.6678, 0.2677], ["O", 0.7264, 0.6119, 0.7878], ["Sm", 0.7149, 0.2611, 0.9804], ["Sm", 0.5677, 0.4815, 0.7695], ["O", 0.1231, 0.1426, 0.6936], ["O", 0.5554, 0.7256, 0.0663], ["O", 0.648, 0.294, 0.3907], ["Si", 0.7943, 0.9647, 0.9574], ["O", 0.1582, 0.6638, 0.9018], ["Sm", 0.9135, 0.108, 0.2093], ["O", 0.042, 0.3236, 0.8093], ["O", 0.6484, 0.9944, 0.9654], ["O", 0.395, 0.5929, 0.8355], ["O", 0.0606, 0.9668, 0.2398], ["O", 0.7511, 0.7932, 0.2271], ["O", 0.4668, 0.3466, 0.6398], ["O", 0.7175, 0.4005, 0.6322], ["Sm", 0.6865, 0.7232, 0.6015], ["O", 0.3381, 0.8884, 0.3714], ["Sm", 0.5576, 0.1872, 0.2556], ["O", 0.6087, 0.4801, 0.9735], ["Sm", 0.1094, 0.9866, 0.5601], ["O", 0.9265, 0.6604, 0.3518], ["O", 0.9597, 0.4352, 0.1812], ["O", 0.4064, 0.1003, 0.1255], ["Sm", 0.4521, 0.9801, 0.5063], ["Si", 0.0788, 0.6096, 0.008], ["O", 0.5915, 0.2427, 0.8158], ["Sm", 0.5771, 0.6792, 0.2631], ["Sm", 0.2861, 0.0125, 0.8102], ["Si", 0.085, 0.2832, 0.6755], ["O", 0.5288, 0.6104, 0.6158], ["Sm", 0.6448, 0.0164, 0.7468], ["Sm", 0.7383, 0.6514, 0.9768], ["O", 0.8225, 0.0843, 0.8744], ["Sm", 0.4935, 0.93, 0.0658], ["O", 0.2964, 0.8525, 0.1552], ["O", 0.2985, 0.9237, 0.6285], ["Sm", 0.9896, 0.7878, 0.2094], ["Sm", 0.9939, 0.7818, 0.7818], ["O", 0.036, 0.582, 0.723], ["O", 0.184, 0.106, 0.4283], ["O", 0.6836, 0.0845, 0.5547], ["O", 0.1498, 0.6443, 0.1256], ["Sm", 0.3196, 0.2611, 0.0387], ["Si", 0.461, 0.2495, 0.747], ["O", 0.964, 0.2497, 0.3344], ["Sm", 0.244, 0.0529, 0.25], ["O", 0.1005, 0.4426, 0.3742], ["O", 0.584, 0.4931, 0.2065], ["Sm", 0.5509, 0.444, 0.477], ["O", 0.384, 0.8593, 0.9], ["Si", 0.8362, 0.5813, 0.4244], ["O", 0.8854, 0.9566, 0.067], ["Sm", 0.0273, 0.1253, 0.8834], ["Si", 0.2882, 0.7861, 0.2874], ["O", 0.0945, 0.9417, 0.8101], ["Si", 0.802, 0.9963, 0.5259], ["Sm", 0.3425, 0.6919, 0.0098], ["Sm", 0.8825, 0.4673, 0.7314], ["O", 0.4461, 0.1106, 0.7084], ["O", 0.5972, 0.9796, 0.2433], ["O", 0.0386, 0.8079, 0.5929], ["O", 0.4211, 0.1429, 0.3983], ["Si", 0.9633, 0.3903, 0.0434], ["O", 0.6147, 0.8375, 0.422], ["O", 0.0819, 0.4619, 0.9953], ["Sm", 0.2561, 0.4985, 0.2505], ["O", 0.2454, 0.2885, 0.224], ["O", 0.7342, 0.1736, 0.1481], ["O", 0.8008, 0.9667, 0.3782], ["O", 0.3586, 0.3044, 0.8377], ["Si", 0.5241, 0.448, 0.087], ["O", 0.6922, 0.6013, 0.4177], ["O", 0.1964, 0.3528, 0.6257], ["O", 0.3808, 0.487, 0.0765], ["O", 0.2562, 0.6188, 0.6202], ["Sm", 0.2692, 0.2793, 0.4446], ["O", 0.9686, 0.324, 0.5994], ["O", 0.9455, 0.6723, 0.0161], ["Sm", 0.0845, 0.6352, 0.5185], ["O", 0.9154, 0.0749, 0.5374], ["O", 0.5271, 0.3025, 0.0816], ["O", 0.5492, 0.8675, 0.6705], ["O", 0.205, 0.1203, 0.9675], ["O", 0.7956, 0.8926, 0.6243]]}, "run_times": ["r²SCAN and HSE06 on the channel's crystal in our DFT code (4 atoms): 11 s on 16 vCPUs (Intel Xeon).", "melt, quench and vibrations of the glass with PET-MAD, 6 runs (98 atoms): 965 to 2,039 s each on 4 vCPUs (AMD EPYC, Intel Xeon).", "r²SCAN relaxation of the glass in our DFT code, 6 runs (98 atoms): 148 to 1,023 s each on 16 vCPUs (Intel Xeon).", "levels of the glass in our DFT code, once with HSE06 and twice with dielectric-dependent PBE0, 6 runs (98 atoms): 251 to 638 s each on 16 vCPUs (Intel Xeon).", "melt and quench of the insulator on the channel with PET-MAD, 10 runs (283 atoms): 1,147 to 3,467 s each on 16 vCPUs (AMD EPYC).", "r²SCAN relaxation of the stack in our DFT code, 10 runs (373 atoms): 385 to 1,475 s each on 16 vCPUs (AMD EPYC, Intel Xeon)."]}